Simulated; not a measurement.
{"title": "On Mo(110) with an adatom, one Mo atom takes 2 CO", "sort": "ligands on a metal's adatom", "process": "A model of a step in thermal atomic layer etching. Materials and reagents are varied systematically, so this pair needn't be a known or workable etch.", "surface": "Mo(110) with an adatom. The reacting atom is the added Mo. It starts with 4 Mo as neighbours.", "notation": "Each energy is that of its equation's right side less the left, so it's negative where energy is released. What isn't in square brackets is a gas.", "series": [{"series": "On metals with an adatom, a metal atom takes 2 CO", "what_changes": "the surface", "here": "Mo(110) with an adatom"}, {"series": "On a body-centred cubic metal's (110) face with an adatom, a metal atom takes 2 CO", "what_changes": "the metal", "here": "Mo"}, {"series": "On Mo(110) with an adatom, one Mo atom takes one CO after another", "what_changes": "their number", "here": 2}], "method": {"slab": "The slab was cut from the crystal at r²SCAN+rVV10's lattice, with 3 atomic layers, of which the lowest is held at the bulk's places. One further atom sits where the crystal would go on. For this record DFT relaxed all but the 25 held atoms of the slab's 76 (Mo₇₆), in a periodic cell of 15.72 by 13.61 Å at 55° (1.75 nm²) that is 25 Å high.", "dft": "Plane-wave PAW DFT in our DFT code, with a cutoff of 570 eV (around which the plane waves fade out), a 3×3 mesh of k-points centred on Γ, Gaussian smearing of 0.1 eV and a dipole correction. Each gas is one molecule in a box, at the same cutoff. Structures were converged on r²SCAN+rVV10's own forces, to 0.03 eV/Å unless a doubt says otherwise, by our optimiser, in which a learned potential only chooses the next point. Each energy is then a single point with a search for lower electronic states, magnetic ones included. The values in rev-vdW-DF2 and RPBE are such single points on r²SCAN+rVV10's structures, and not those methods' own minima or saddles. RPBE has no dispersion term, so can put a state that dispersion binds, as it does a large adsorbed molecule, far too high.", "search": "Each changed surface was searched with the potential PET-MAD-S 1.6, learned from r²SCAN without spin, with D3(BJ) added, in 144 relaxations from random starts, short hot dynamics and ligands placed anew. The lowest forms were then annealed and ranked again by a second learned potential, for further starts. Only forms in which every ligand is whole and bonded to the reacting atom, and no other metal atom has moved by over 1.6 Å, were counted. Each ligand also had to be no more than 0.3 Å further from the adatom than from the terrace, unless DFT left it with a short bond to the adatom. Molecules' shapes and spins were searched with the learned potential OrbMol-v2. DFT relaxed the lowest one or few of each, and its own lowest is given. A lower form may exist.", "crystal": "The bulk crystal is Mo in the space group Im-3m, relaxed in r²SCAN+rVV10, with a 21×21×21 mesh of k-points."}, "known_errors": ["This sort of step hasn't been checked against measurements on surfaces.", "A search with twice the effort and another seed led DFT to a form of one of the changed surfaces over 0.1 eV lower in 11 of 46 repeated cases (by up to 1.33 eV). Those repeats were made without any deeper search. On halides, slabs with 1.5 to 2.1 times the atoms changed 12 cases' energies by 0.076 eV on average (2.1% of their mean size), and by at most 0.22. VASP, on the same structures and where it found the same total moments, changed 26 cases' energies by 0.035 eV on average (1.3% of their mean size), and by at most 0.18. A finer k-mesh changed 24 cases' energies by 0.007 eV on average (0.2% of their mean size), and by at most 0.08.", "Molecules and crystals passed our check of the changes between like cases, against measured or tabulated enthalpies, which include the vibrations that these energies lack. r²SCAN+rVV10's mean errors, with their shares of the enthalpies' mean size, were 0.17 eV (5%) for 19 sublimations of halides, 0.10 eV (9%) for 13 gaseous dimers and adducts, 0.31 eV (33%) for 9 gas reactions that each exchange two to four F for Cl (half of it from InF₃ alone) and 0.33 eV (35%) for 4 reactions that form gaseous acetylacetonates. In the first two groups its values mostly lie above the enthalpies. On r²SCAN+rVV10's structures the four shares were 4, 8, 50 and 52% in HSE06-D3(BJ); 11, 10, 39 and 46% in rev-vdW-DF2; 43, 42, 41 and 53% in RPBE; 4, 5, 35 and 24% in ωB97M-V.", "No carbonyl was checked against measurements, and these methods may all bind CO far too strongly. The hybrids bind two CO to gaseous CoCl₂, NiCl₂ and CuCl 24 to 59% more weakly than r²SCAN+rVV10 does.", "Energies are electronic ones, extrapolated to no smearing, with no zero-point, thermal or entropy terms and no spin–orbit coupling. They hold for this slab and coverage, and the slab's size wasn't varied for this case.", "These are differences between minima. No barrier was calculated, nor any decomposition of the ligands, and each gas is the one written molecule, though some would condense or form larger ones."], "values": [{"quantity": "energy to take up the last ligand", "definition": "[the surface with 1 CO on its Mo atom] + CO → [the surface with 2 CO on its Mo atom]", "eV": {"r²SCAN+rVV10": -3.09, "rev-vdW-DF2": -2.84, "RPBE": -2.09}, "agreement": "The 2 methods with dispersion agree on the sign, and span 0.25 eV, or 8% of r²SCAN+rVV10's value. RPBE, without dispersion, has the same sign as r²SCAN+rVV10."}, {"quantity": "energy for the atom to leave with its ligands", "definition": "[the surface with 2 CO on its Mo atom] → [the surface without its Mo atom] + Mo(CO)₂", "eV": {"r²SCAN+rVV10": 7.72, "rev-vdW-DF2": 7.4, "RPBE": 5.62}, "agreement": "The 2 methods with dispersion agree on the sign, and span 0.32 eV, or 4% of r²SCAN+rVV10's value. RPBE, without dispersion, has the same sign as r²SCAN+rVV10."}, {"quantity": "energy of the whole removal from this site", "definition": "[the starting surface] + 2 CO → [the surface without its Mo atom] + Mo(CO)₂", "eV": {"r²SCAN+rVV10": 2.21, "rev-vdW-DF2": 2.36, "RPBE": 1.9}, "agreement": "The 2 methods with dispersion agree on the sign, and span 0.15 eV, or 7% of r²SCAN+rVV10's value. RPBE, without dispersion, has the same sign as r²SCAN+rVV10."}, {"quantity": "energy of the whole removal from the bulk crystal", "definition": "[one Mo atom's share of the bulk crystal] + 2 CO → Mo(CO)₂", "eV": {"r²SCAN+rVV10": 3.14, "rev-vdW-DF2": 3.24, "RPBE": 2.67}, "agreement": "The 2 methods with dispersion agree on the sign, and span 0.10 eV, or 3% of r²SCAN+rVV10's value. RPBE, without dispersion, has the same sign as r²SCAN+rVV10."}], "notes": ["In the surface with 1 CO on its Mo atom one CO has a Bader charge of -1.1, so the surface has reduced it, and it's no longer a plain neutral donor.", "With 1 CO, a CO is bound side-on, by its O too.", "With 2 CO, a ligand lies over 0.3 Å nearer to a terrace atom than to the adatom, but still has a bond to both.", "In the surface with 2 CO on its Mo atom one CO has a Bader charge of -1.3, so the surface has reduced it, and it's no longer a plain neutral donor.", "With 2 CO, a CO is bound side-on, by its O too."], "states": {"about": "All of these are r²SCAN+rVV10's, unless a key names another method. An atom's number is its place in the cell, and a bonded neighbour is any atom within about 1.3 times the sum of the covalent radii. Atoms' moments are Hirshfeld's. Where a molecule has no bound empty level, its LUMO is a state of its box. A d band's centre is taken from 10 eV below the Fermi level to 5 eV above. The dipole is the whole cell's, and is positive where its positive end is on top. Numbers differ from state to state. Positions are those of the reacting atom, its ligands and their bonded neighbours, or of the atoms around a vacancy, with the vacuum along +z.", "each": [{"state": "the starting surface", "formula": "Mo₇₆", "bonded_neighbours_Å": {"Mo76": "Mo63 2.39, Mo64 2.39, Mo68 2.76, Mo59 2.76"}, "bonds_that_tie_it_to_the_surface_Å": {"Mo76": [2.39, 2.39, 2.76, 2.76]}, "bader_charges_e": {"Mo76": -0.08}, "work_function_eV": 4.55, "d_band_centres_from_the_fermi_level_eV": {"Mo76": -0.06}, "dipole_e_Å": 0.25, "positions_Å": "Mo59 11.00 2.27 10.39; Mo63 9.42 4.45 10.30; Mo64 12.59 4.45 10.30; Mo68 11.00 6.63 10.39; Mo76 11.00 4.45 12.09"}, {"state": "the surface with 1 CO on its Mo atom", "formula": "Mo₇₆CO", "other_starts_relaxed_by_dft_lie_higher_by_eV": [0.11, 0.11, 0.11], "bonded_neighbours_Å": {"Mo76": "O78 2.14, C77 2.31, Mo63 2.40, Mo64 2.46, Mo59 2.76, Mo68 2.91"}, "bonds_that_tie_it_to_the_surface_Å": {"Mo76": [2.4, 2.46, 2.76, 2.91]}, "ligands'_bonds_to_metal_atoms_Å": ["CO: C77–Mo58 2.09, C77–Mo59 2.30, C77–Mo63 2.41, C77–Mo76 2.31, O78–Mo76 2.14"], "rise_from_its_starting_place_Å": 0.04, "bader_charges_e": {"Mo76": 0.36, "C77": 0.05, "sum over the ligands": -1.12}, "work_function_eV": 4.76, "d_band_centres_from_the_fermi_level_eV": {"Mo76": -0.09}, "dipole_e_Å": 0.04}, {"state": "the surface with 2 CO on its Mo atom", "formula": "Mo₇₆C₂O₂", "other_starts_relaxed_by_dft_lie_higher_by_eV": [0.34, 0.34, 0.37, 0.4], "bonded_neighbours_Å": {"Mo76": "C79 2.02, C77 2.47, O78 2.06, Mo64 2.48, Mo63 2.48, Mo68 2.95, Mo59 2.96"}, "bonds_that_tie_it_to_the_surface_Å": {"Mo76": [2.48, 2.48, 2.95, 2.96]}, "ligands'_bonds_to_metal_atoms_Å": ["CO: C77–Mo59 2.24, C77–Mo60 2.07, C77–Mo64 2.38, C77–Mo76 2.47, O78–Mo76 2.06", "CO: C79–Mo63 2.33, C79–Mo67 2.53, C79–Mo68 2.15, C79–Mo76 2.02, O80–Mo67 2.15"], "rise_from_its_starting_place_Å": 0.14, "bader_charges_e": {"Mo76": 0.71, "C77": -0.06, "C79": -0.17, "sum over the ligands": -2.55}, "work_function_eV": 4.76, "d_band_centres_from_the_fermi_level_eV": {"Mo76": -0.34}, "dipole_e_Å": 0.03, "positions_Å": "Mo59 10.96 2.20 10.32; Mo60 14.11 2.26 10.41; Mo63 9.41 4.39 10.33; Mo64 12.58 4.49 10.30; Mo67 7.89 6.63 10.38; Mo68 11.09 6.70 10.31; Mo72 9.44 8.92 10.39; Mo76 11.02 4.46 12.23; C77 12.61 2.63 11.78; O78 12.14 2.90 12.96; C79 9.81 6.05 11.92; O80 9.11 7.17 12.06"}, {"state": "CO", "formula": "CO", "bader_charges_e": {"C1": 1.21}}, {"state": "the surface without its Mo atom", "formula": "Mo₇₅", "work_function_eV": 4.85, "dipole_e_Å": 0.0}, {"state": "Mo(CO)₂", "formula": "MoC₂O₂", "other_starts_relaxed_by_dft_lie_higher_by_eV": [0.11, 0.44, 0.44, 0.44], "bonded_neighbours_Å": {"Mo1": "C4 1.89, C2 1.89"}, "bader_charges_e": {"Mo1": 0.81, "C2": 0.78, "C4": 0.78}, "moments_muB": {"molecule": 2.0, "Mo1": 1.91}, "homo_lumo_gap_eV": {"r²SCAN+rVV10": 1.34}, "positions_Å": "Mo1 7.13 6.87 6.96; C2 6.59 8.20 8.19; O3 6.33 9.04 8.96; C4 8.76 7.51 7.67; O5 9.72 7.95 8.15"}]}, "run_times": ["r²SCAN+rVV10 relaxation in our DFT code, with the learned potential PET-MAD choosing the steps, 10 runs (76 to 80 atoms): 591 to 1,354 s each on 32 vCPUs (AMD EPYC, Intel Xeon).", "r²SCAN+rVV10 single point in our DFT code, with a search for lower electronic states, 10 runs (76 to 80 atoms): 503 to 1,167 s each on 32 vCPUs (AMD EPYC, Intel Xeon).", "rev-vdW-DF2 single point in our DFT code, with a search for lower electronic states, 3 runs (75 to 78 atoms): 564 to 924 s each on 16 vCPUs (AMD EPYC, Intel Xeon).", "RPBE single point in our DFT code, with a search for lower electronic states, 3 runs (75 to 78 atoms): 435 to 505 s each on 16 vCPUs (AMD EPYC, Intel Xeon).", "search for low forms with the learned potential PET-MAD and D3(BJ), 3 runs (75 to 80 atoms): 804 to 1,546 s each on 16 vCPUs (AMD EPYC).", "anneals by molecular dynamics, and relaxations with a learned potential, and not DFT, 3 runs (75 to 80 atoms): 67 to 107 s each on one shared H100.", "rev-vdW-DF2 single point in our DFT code, with a search for lower electronic states (80 atoms): 726 s on 32 vCPUs (Intel Xeon).", "RPBE single point in our DFT code, with a search for lower electronic states (80 atoms): 228 s on 32 vCPUs (AMD EPYC).", "search for a molecule's low forms with the learned potential OrbMol-v2, 2 runs (3 to 5 atoms): 7 to 41 s each on 8 vCPUs (AMD EPYC, Intel Xeon).", "r²SCAN+rVV10 relaxation of a molecule in our DFT code, with the learned potential OrbMol-v2 choosing the steps, 6 runs (2 to 5 atoms): 11 to 617 s each on 16 vCPUs (AMD EPYC).", "r²SCAN+rVV10 single point of a molecule in our DFT code, with a search for lower electronic states, 5 runs (2 to 5 atoms): 36 to 495 s each on 8 vCPUs (AMD EPYC, Intel Xeon 6975P-C).", "rev-vdW-DF2 single point of a molecule in our DFT code, with a search for lower electronic states, 2 runs (2 to 5 atoms): 18 to 97 s each on 8 vCPUs (AMD EPYC, Intel Xeon 6975P-C).", "RPBE single point of a molecule in our DFT code, with a search for lower electronic states, 2 runs (2 to 5 atoms): 11 to 101 s each on 8 vCPUs (AMD EPYC, Intel Xeon Platinum 8259CL).", "r²SCAN+rVV10 relaxation in our DFT code, with the learned potential PET-MAD choosing the steps (75 atoms): 216 s on 16 vCPUs (AMD EPYC).", "r²SCAN+rVV10 single point in our DFT code, with a search for lower electronic states (75 atoms): 1,522 s on 16 vCPUs (Intel Xeon).", "r²SCAN+rVV10 single point of a molecule in our DFT code, with a search for lower electronic states (5 atoms): 99 s on 16 vCPUs (AMD EPYC).", "r²SCAN+rVV10 single point of the bulk crystal in our DFT code, with a search for lower electronic states (1 atoms): 14 s on 16 vCPUs (AMD EPYC).", "rev-vdW-DF2 single point of the bulk crystal in our DFT code, with a search for lower electronic states (1 atoms): 10 s on 16 vCPUs (AMD EPYC).", "RPBE single point of the bulk crystal in our DFT code, with a search for lower electronic states (1 atoms): 9 s on 16 vCPUs (AMD EPYC)."]}